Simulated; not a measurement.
{"formula": "YNiRh", "space_group": "Imma", "property": "optical response and colour of a metal", "method": {"name": "r²SCAN", "program": "dft", "known_error": "In our tests on 21 metals, its reflectance near 633 nm missed the measured one by 4 percentage points in the median, but by 19 to 28 in copper, TiN and AuAl₂, and in an earlier test by 38 in VN."}, "notes": ["The spectrum is that of independent particles, without local fields or spin–orbit coupling. The free electrons' damping isn't calculated, but taken as 0.1 eV. The transitions between bands are smeared by 0.1 eV, and their lifetimes, which would smooth peaks and dips, are left out.", "A reflectance is a flat surface's at normal incidence, and the colour is that of its mirror reflection in daylight. They and ε are means over polarisations. The film is free-standing and has that mean ε, and the sunlight is AM1.5G. The sphere is far smaller than the wavelength, and a value for a range is a mean over photon energy.", "The lowest plasmon is taken as the first energy at which ε₁ rises through zero with an ε₂ under 2, or under 5 if that zero is sharp. The strongest peak of energy loss can lie far higher. Over 8 eV ε₁ often grazes zero, so the plasmon can be many eV wide, and another zero could have counted. Its energy hasn't been tested against measurement."], "structure": {"cell": {"a": 5.001, "b": 5.376, "c": 7.277}, "sites": [["Y", "4e", 0, 0.25, 0.6199], ["Ni", "4c", 0.25, 0.25, 0.25], ["Rh", "4a", 0, 0, 0]], "relaxed_in": "r²SCAN", "starting_structure": "a calculated one, made by putting other elements into a structure from the Materials Project or the Crystallography Open Database and relaxing it with the learned potential PET-OMat"}, "values": {"unscreened_plasma_energy_of_free_electrons_eV": 3.85, "least_unscreened_plasma_energy_over_polarisations_eV": 3.55, "polarisation_of_plasmon_and_onset": "along b", "lowest_plasmon_eV": 10.04, "interband_onset_eV": null, "reflectance_percent": {"450 nm": 57, "550 nm": 58, "633 nm": 57, "650 nm": 57}, "permittivity_at_633_nm": {"ε1": -1.2, "ε2": 23}, "interband_ε2": {"0.5 eV": 59, "0.75 eV": 55, "1 eV": 55, "1.25 eV": 43, "1.5 eV": 27, "2 eV": 23, "3 eV": 15, "5 eV": 7.5}, "plasmonic_quality_−ε1/ε2_at_633_nm": 0.05, "colour_CIELAB": {"L*": 81, "a*": -1, "b*": 1, "C*": 2}, "sunlight_absorbed_by_an_opaque_piece_percent": 37, "daylight_through_a_10_nm_film_percent": 19, "width_of_hyperbolic_range_eV": 0.0, "absorption_of_a_small_sphere_in_water_um2_per_um3": {"400 to 700 nm": 14, "700 to 1350 nm": 4.3}, "mean_interband_ε2_from_800_to_2500_nm": 48}, "ground_state": {"method": "r²SCAN", "program": "dft", "energy_above_hull_meV_per_atom": 22, "magnetic_order": "none"}, "notes_on_the_results": {"notes": ["The free electrons' plasma energy is 3.85 eV (4.0 along a, 4.0 along b and 3.6 along c). The plasmon is given for light polarised along b, where the crystal conducts best. That polarisation's ε₁ first rises through zero at 0.65 eV, but with an ε₂ of 64 that is too damped to count as a plasmon. The lowest zero that is sharp, or has little loss, is the plasmon at 10.04 eV.", "For light polarised along b, the ε₂ of the transitions between bands is already over 1 at 0.3 eV, the lowest energy that is looked at, so no onset is given. A clear window, in which it stays under 1 just above the plasmon, is looked for only where the plasmon lies under 5 eV.", "At 633 nm, by axis, ε is 1.4 + 22i along a, −2.2 + 20i along b and −2.7 + 25i along c. Depending on the polarisation, it reflects 55% along a, 56% along b and 59% along c, a contrast of 5 points by the unrounded values.", "The absorption of a small sphere of it in water has no strong, clear peak between 0.5 and 5 eV, but rises to 71 μm² per μm³ by 5 eV. The sphere's plasmon needs ε₁ near −3.5 and a small ε₂.", "From 1.85 eV to 2.11 eV, ε₁ is negative for one polarisation and positive for another, and that is the widest of several such stretches. But to count as hyperbolic it has to be larger in size than ε₂ in both, and no such range is 0.05 eV wide. Within that stretch it comes nearest at 1.96 eV, where ε is 1.5 + 23i along a, −2.2 + 20i along b and −2.7 + 25i along c."]}, "run_times": {"this_property": ["r²SCAN single point with independent-particle optics (6 atoms, 576 k-points, 288-point k-mesh for the optics, 107 bands, k·p interpolation between the k-points): 1.7 min on 4 vCPUs (AMD EPYC)."]}}